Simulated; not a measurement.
{"formula": "PbReO4Cl", "space_group": "Pmn2_1", "property": "electronic permittivity and Born charges", "method": {"name": "HSE06 perturbation theory, with the ions held, on the structure from r²SCAN", "program": "dft", "known_error": "In our tests of HSE06 on 19 crystals without moments, the electronic permittivity was typically 2% from the measured one, and at worst 35% too low."}, "notes": ["The indices and the reflectance, at normal incidence, hold well below the gap and above the vibrations, and the polarisability is by Clausius and Mossotti's relation. A single permittivity is a mean over directions, and the single index and the reflectance follow from the mean electronic permittivity. The principal indices are listed lowest first, and the birefringence is their spread.", "Tensors have x along a and y in the plane of a and b, and a Born tensor is that of the atom at its site's listed position, with a row for each direction of the field. An element's sites are numbered in the structure's order.", "The structure's stability wasn't tested in HSE06.", "The values leave out spin–orbit coupling.", "The remaining notes are on the crystal's structure and ground state.", "The gap in r²SCAN is typically 20 to 30% too narrow, by our tests.", "With spin–orbit coupling a gap in r²SCAN is usually too narrow, so it needn't be nearer the real one than the gap without."], "structure": {"cell": {"a": 5.718, "b": 9.446, "c": 4.516}, "sites": [["Pb", "2a", 0, 0.1774, 0], ["Re", "2a", 0, 0.6301, 0.0079], ["O", "2a", 0, 0.4559, 0.8926], ["O", "2a", 0, 0.6291, 0.3868], ["O", "4b", 0.2483, 0.2807, 0.3981], ["Cl", "2a", 0, 0.9632, 0.4337]], "relaxed_in": "r²SCAN", "starting_structure": "a measured one from the Crystallography Open Database"}, "values": {"electronic_permittivity": 3.95, "refractive_index": 1.99, "principal_refractive_indices": [1.943, 1.999, 2.02], "birefringence": 0.077, "reflectance_below_the_gap": 0.109, "electronic_polarisability_Å3_per_formula_unit": 14.4, "electronic_permittivity_tensor": [[4.08, 0, 0], [0, 3.99, 0], [0, 0, 3.78]], "born_charges_e": [{"site": "Pb", "mean": 3.74, "tensor": [[3.78, 0, 0], [0, 3.97, 0.15], [0, -0.07, 3.48]]}, {"site": "Re", "mean": 4.35, "tensor": [[4.37, 0, 0], [0, 4.26, 0.15], [0, 0.14, 4.42]]}, {"site": "O1", "mean": -1.54, "tensor": [[-0.51, 0, 0], [0, -3.31, -0.54], [0, -0.33, -0.8]]}, {"site": "O2", "mean": -1.3, "tensor": [[-0.54, 0, 0], [0, -0.56, -0.08], [0, -0.07, -2.81]]}, {"site": "O3", "mean": -1.8, "tensor": [[-2.65, -1.35, -1.03], [-1.11, -1.36, -0.6], [-0.71, -0.41, -1.38]]}, {"site": "Cl", "mean": -1.66, "tensor": [[-1.8, 0, 0], [0, -1.65, 0.37], [0, 0.25, -1.53]]}]}, "ground_state": {"method": "r²SCAN", "program": "dft", "energy_above_hull_meV_per_atom": 0, "magnetic_order": "none"}, "run_times": {"this_property": ["HSE06 single point (14 atoms, 12 k-points): 12 s on 16 vCPUs (Intel Xeon).", "HSE06 DFPT permittivity and Born charges with their ground state (14 atoms, 12 k-points, further k-points of its own for the field's response): 65 s on 16 vCPUs (Intel Xeon).", "Together these used 21 vCPU-minutes."]}}